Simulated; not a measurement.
{"formula": "Fe6O7F5", "space_group": "P1", "property": "magnetic ground state among collinear orders", "method": {"name": "r²SCAN+U (U = 2.5 eV on Fe)", "program": "dft", "known_error": "On oxides and halides with a U in our tests, it told rightly whether a magnet has a net moment or is an antiferromagnet in 158 of 184, missed measured ordered moments by 0.3 μB on average, and gave an order to 10 of 11 that really have none. Its competing phases and elements may have used any of our builds. Put on one zero, their energies agreed within 0.13 meV per atom in nine of ten, but about one magnetic run in fifty ended in another state."}, "notes": ["The moments are spins alone, and a site's is that within a sphere whose radius is about 0.4 of its atom's shortest bond.", "A label such as Fe1 counts that element's sites, in the structure's order.", "In our tests on oxides, the gap in r²SCAN with a U missed measured ones by 0.5 eV on average, and was about as often too wide as too narrow."], "caution": "Some of these results are doubtful; see the notes after them.", "structure": {"cell": {"a": 4.58, "b": 5.578, "c": 7.596, "alpha": 86.05, "beta": 89.82, "gamma": 88.02}, "sites": [["Fe", "1a", 0, 0, 0], ["Fe", "1a", -0.0089, 0.6931, 0.3657], ["Fe", "1a", 0.0198, 0.3467, 0.6981], ["Fe", "1a", 0.5139, 0.8443, 0.6815], ["Fe", "1a", 0.547, 0.1663, 0.3393], ["Fe", "1a", 0.5839, 0.5194, 0.0295], ["O", "1a", 0.2377, 0.0433, 0.7796], ["O", "1a", 0.3405, 0.8856, 0.4622], ["O", "1a", 0.7093, 0.8068, 0.9058], ["O", "1a", 0.7305, 0.4726, 0.2611], ["O", "1a", 0.8249, 0.3031, 0.9154], ["O", "1a", 0.8358, 0.975, 0.2411], ["O", "1a", 0.8145, 0.649, 0.5968], ["F", "1a", 0.2272, 0.7048, 0.1179], ["F", "1a", 0.2319, 0.3849, 0.4601], ["F", "1a", 0.3235, 0.2188, 0.1171], ["F", "1a", 0.3211, 0.5422, 0.7944], ["F", "1a", 0.737, 0.1508, 0.579]], "relaxed_in": "r²SCAN+U (U = 2.5 eV on Fe)", "starting_structure": "a calculated one from the Materials Project"}, "values": {"magnetic_order": "ferrimagnetic", "kind_of_order_is_decided_in_this_method": true, "net_moment_μB_per_formula_unit": 1.0, "magnetisation_T": 0.06, "site_moments_μB": {"Fe1": 3.9, "Fe2": 3.87, "Fe3": 3.9, "Fe4": -3.32, "Fe5": -3.86, "Fe6": -3.81, "O1": 0.15, "O4": -0.15, "O5": 0.16, "O6": 0.08, "O7": 0.17, "F1": 0.03, "F2": 0.05, "F3": -0.08, "F5": -0.05}, "list_of_orders": [{"order": "the ground state's order (spins opposed in none of the Fe1–Fe3 pairs at 2.91 Å, none of the Fe5–Fe6 pairs at 3.00 Å, none of the Fe4–Fe5 pairs at 3.07 Å, all of the Fe2–Fe5 pairs at 3.31 Å, all of the Fe1–Fe4 pairs at 3.50 Å, all at 3.53 Å and all of the Fe3–Fe4 pairs at 3.57 Å)", "energy_meV_per_magnetic_atom": -142}, {"order": "spins opposed in none of the Fe1–Fe3 pairs at 2.91 Å, none of the Fe5–Fe6 pairs at 3.00 Å, all of the Fe4–Fe5 pairs at 3.07 Å, all of the Fe2–Fe5 pairs at 3.31 Å, all of the Fe1–Fe4 pairs at 3.50 Å, all at 3.53 Å and all of the Fe3–Fe4 pairs at 3.57 Å", "energy_meV_per_magnetic_atom": -138}, {"order": "spins opposed in none of the Fe1–Fe3 pairs at 2.91 Å, all of the Fe5–Fe6 pairs at 3.00 Å, none of the Fe4–Fe5 pairs at 3.07 Å, all of the Fe2–Fe5 pairs at 3.31 Å, all of the Fe1–Fe4 pairs at 3.50 Å, all at 3.53 Å and all of the Fe3–Fe4 pairs at 3.57 Å", "energy_meV_per_magnetic_atom": -132}, {"order": "spins opposed in all of the Fe1–Fe3 pairs at 2.91 Å, none of the Fe5–Fe6 pairs at 3.00 Å, none of the Fe4–Fe5 pairs at 3.07 Å, all of the Fe2–Fe5 pairs at 3.31 Å, none of the Fe1–Fe4 pairs at 3.50 Å, none at 3.53 Å and all of the Fe3–Fe4 pairs at 3.57 Å", "energy_meV_per_magnetic_atom": -132}, {"order": "parallel spins", "energy_meV_per_magnetic_atom": 0}]}, "ground_state": {"method": "r²SCAN+U", "program": "dft", "energy_above_hull_meV_per_atom": 68}, "notes_on_the_results": {"notes": ["By their coarse meshes of k-points, the list's energies can be several meV off.", "Another structure of this formula, one from the Materials Project in space group Pm, lies 21 meV per atom below the crystal.", "Spins are parallel out to 3.16 Å, and opposed in all of the Fe2–Fe5 pairs at 3.27 Å and in all of the Fe1–Fe6 pairs at 3.34 Å.", "This is the lowest state found from 48 collinear starts. The list's distances and energies, per Fe, are from rougher runs with fewer k-points, on the structure relaxed from parallel spins. With the two compared states relaxed and with the full k-points, this state lies 156 meV per Fe below parallel spins. The list leaves out further states, from −127 up.", "The electrons with a U may settle in several states, and this is the lowest that a search found in this cell."]}}